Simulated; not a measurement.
{"formula": "Ti4NbN", "space_group": "C2/c", "property": "Bader charges", "method": {"name": "r²SCAN, with Bader's analysis of the density", "program": "our DFT code", "known_error": "In our tests on over 100 crystals, our DFT code's and VASP's mean charges of an element differed by 0.01 e in the median, and by about 0.3 e at most, in perchlorates, where our DFT code's match a calculation with all the electrons."}, "notes": ["Sites are numbered by element in the order of the structure's list, and are given only where an element's atoms differ by 0.05 e or more.", "A Bader charge is not an oxidation state: in a salt it's usually smaller, and in an alloy it also counts how the atoms share the space.", "Our own script averages the atoms' charges, and gives any maximum of the density on a bond between two like atoms of a non-metal or metalloid to those atoms.", "Electrons between the atoms, as in an electride, count as an atom's unless the density has a maximum there."], "structure": {"cell": {"a": 13.322, "b": 4.87, "c": 5.698, "beta": 98.61}, "sites": [["Ti", "8f", 0.1085, 0.0438, 0.9663], ["Ti", "8f", 0.1985, 0.4529, 0.6977], ["Nb", "4e", 0, 0.4701, 0.25], ["N", "4c", 0.25, 0.25, 0]], "relaxed_in": "r²SCAN", "starting_structure": "a calculated one from the Alexandria database"}, "values": {"mean_charges_e": {"Ti": 0.79, "Nb": -1.18, "N": -1.99}, "charges_of_unlike_sites_e": {"Ti1": 0.7, "Ti2": 0.89}, "mean_basin_volumes_Å3": {"Ti": 13.5, "Nb": 26.3, "N": 11.2}}, "ground_state": {"method": "r²SCAN", "program": "our DFT code", "energy_above_hull_meV_per_atom": 60, "magnetic_order": "none"}, "run_times": {"this_property": ["Our DFT code, r²SCAN single point with Bader charges (12 atoms, 540 k-points): 21 s on 16 vCPUs (AMD EPYC)."]}}